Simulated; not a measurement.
{"series": "Films of TiGe2 (space group Fddd) with diffuse faces", "what_changes": "the face and the current's direction", "about": "These values are gathered from the members' own records, and the series may have further members that aren't given here. A pair of members is compared in the methods that have both. The methods disagree on it if two put it in opposite orders, each by more than any stated margin, and it's otherwise too close to tell if one is within that margin. Signs are counted likewise. A percentage is null where the mean size is within the margin. Agreement between methods doesn't show that they're right.", "quantities": [{"quantity": "the resistivity at 10 nm and 295 K, in µΩ cm", "methods_and_checks": ["Plane-wave PAW DFT, on perfect crystals, each at its functional's own 0 K lattice. Each film or square line is a flawless single crystal at 295 K, with the bulk's bands, and with walls that are assumed to scatter every electron diffusely. Grain boundaries, liners, surface states and confinement are left out, so the narrowest widths only show that model's limit. It's solved in the relaxation-time approximation, in which each state takes the transport time of the nearest patch of the Fermi surface in the bulk's full Boltzmann solution for scattering by phonons. A mean is over 192 evenly spread orientations, as for long grains in series. This model passed its lab check on elemental metals' films. With diffuse faces the main method differed from 16 measured rises in resistivity of thin single-crystal films, of 6 elemental metals and nearly all from one laboratory, by 39% on average (12 too low), where our limit for passing is 50%, and gave about half of the one magnet's. It differed from 12 less certain values by a factor of 1.5 on average. An earlier study of this model missed a stricter limit on more films. Lines are unchecked. No compound has a firm check. The indices count a conventional cell whose a, b and c are 5.03, 8.62 and 8.75 Å."], "members": [{"member": "(001), with the current along [110]", "r²SCAN": 18.8, "PBEsol": 17.8, "RPBE": 21.3}, {"member": "(001), with the current at right angles to [110]", "r²SCAN": 18.5, "PBEsol": 17.7, "RPBE": 21.0}, {"member": "(100), with the current along [011]", "r²SCAN": 22.8, "PBEsol": 21.9, "RPBE": 25.1}, {"member": "(100), with the current at right angles to [011]", "r²SCAN": 22.8, "PBEsol": 21.9, "RPBE": 25.1}, {"member": "(010), with the current along [100]", "r²SCAN": 18.7, "PBEsol": 18.1, "RPBE": 21.0}, {"member": "(010), with the current at right angles to [100]", "r²SCAN": 17.9, "PBEsol": 17.5, "RPBE": 20.2}, {"member": "(110), with the current along [1-10]", "r²SCAN": 21.6, "PBEsol": 20.5, "RPBE": 24.1}, {"member": "(110), with the current at right angles to [1-10]", "r²SCAN": 21.9, "PBEsol": 21.3, "RPBE": 24.1}, {"member": "(101), with the current along [10-1]", "r²SCAN": 20.1, "PBEsol": 19.6, "RPBE": 22.3}, {"member": "(101), with the current at right angles to [10-1]", "r²SCAN": 21.6, "PBEsol": 20.5, "RPBE": 24.0}, {"member": "(011), with the current along [100]", "r²SCAN": 19.5, "PBEsol": 18.9, "RPBE": 21.8}, {"member": "(011), with the current at right angles to [100]", "r²SCAN": 24.6, "PBEsol": 23.7, "RPBE": 27.0}, {"member": "(111), with the current along [1-10]", "r²SCAN": 21.4, "PBEsol": 20.2, "RPBE": 23.8}, {"member": "(111), with the current at right angles to [1-10]", "r²SCAN": 20.7, "PBEsol": 20.1, "RPBE": 22.9}], "agreement": {"margin": 0.2, "all methods": {"on_each_member's_sign": {"agree": 14, "disagree": 0}, "on_each_pair's_order": {"agree": 80, "disagree": 1, "too_close_to_tell": 10}}, "PBEsol against r²SCAN": {"on_each_member's_sign": {"agree": 14, "disagree": 0}, "on_each_pair's_order": {"agree": 82, "disagree": 0, "too_close_to_tell": 9}, "mean_difference": -0.8, "mean_absolute_difference_as_percent_of_the_mean_size": 3.9, "mean_absolute_difference_in_changes_between_members_as_percent_of_their_mean_size": 12.8}, "RPBE against r²SCAN": {"on_each_member's_sign": {"agree": 14, "disagree": 0}, "on_each_pair's_order": {"agree": 83, "disagree": 0, "too_close_to_tell": 8}, "mean_difference": 2.34, "mean_absolute_difference_as_percent_of_the_mean_size": 11.3, "mean_absolute_difference_in_changes_between_members_as_percent_of_their_mean_size": 5.5}}}]}